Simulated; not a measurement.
{"formula": "Li2InI3", "space_group": "C2/m", "property": "relaxed structure and formation energy", "method": {"name": "r²SCAN+rVV10", "program": "our DFT code"}, "notes": ["A learned potential took the relaxation's first steps, and DFT finished it. No distortion of lower symmetry was looked for, except any that an order of spins or orbitals brings, so the crystal may be unstable against one.", "The values with spin–orbit coupling rest on a further run, with no atom moved. All the others leave it out. In our tests on six compounds, our DFT code and VASP differed by 0.01 eV per atom on average in the coupling's effect on the formation energy.", "The hull is built from a list of measured and predicted phases of these elements, in the same method. Most of those were relaxed by a learned potential and then loosely by DFT, which in a few left the potential's cell as it was.", "A label such as Li1 counts that element's sites, in the structure's order.", "The formation energy is relative to bcc Li, fcc In and solid I₂.", "Our list of phases has no other structure of this formula, so none was compared.", "The gap of a halide in r²SCAN+rVV10 is typically 25 to 35% too narrow, by our tests."], "structure": {"cell": {"a": 26.84, "b": 4.584, "c": 7.07, "beta": 103.91}, "sites": [["Li", "4i", 0.0547, 0, 0.4061], ["Li", "4i", 0.2933, 0, 0.4777], ["In", "4i", 0.3633, 0, 0.098], ["I", "4i", 0.0477, 0, 0.7911], ["I", "4i", 0.2321, 0, 0.7386], ["I", "4i", 0.3952, 0, 0.6599]], "relaxed_in": "r²SCAN+rVV10", "before_relaxation": {"source": "a calculated one from the Alexandria database", "space_group": "C2/m", "cell": {"a": 27.048, "b": 4.705, "c": 7.277, "beta": 103.79}, "sites": [["Li", "4i", 0.0559, 0, 0.405], ["Li", "4i", 0.2932, 0, 0.4775], ["In", "4i", 0.3643, 0, 0.098], ["I", "4i", 0.048, 0, 0.7801], ["I", "4i", 0.2313, 0, 0.7313], ["I", "4i", 0.3951, 0, 0.6604]]}}, "values": {"formation_energy_eV_per_atom": -1.035, "energy_above_hull_meV_per_atom": 49, "cohesive_energy_eV_per_atom": 2.74, "band_gap_eV": 3.05, "gap_is_direct": false, "least_direct_gap_eV": 3.13, "density_g_per_cm3": 4.01, "volume_Å3_per_atom": 35.18, "magnetic_order": "none", "formation_energy_with_spin_orbit_eV_per_atom": -1.019, "band_gap_with_spin_orbit_eV": 2.97, "least_direct_gap_with_spin_orbit_eV": 3.06, "dimensions_of_bonding": 3, "is_polar": false, "nearest_neighbours_Å": {"Li–I": 2.73, "In–I": 3.27}, "neighbours": {"Li1": "4 I (2 at 2.75 and 2 at 2.77 Å) [LiI₄ tetrahedron, angles 102 to 113°]", "Li2": "4 I (1 at 2.73 and 3 at 2.75 Å) [LiI₄ tetrahedron, angles 105 to 113°]", "In": "7 I (3 at 3.27 to 3.40 and 4 at 3.82 to 3.86 Å) and 1 Li at 3.63 Å", "I1": "2 Li at 2.77 Å (78° apart) and 2 In at 3.27 Å", "I2": "3 Li at 2.75 Å and 3 In at 3.82 Å", "I3": "3 Li (1 at 2.73 and 2 at 2.75 Å) and 2 In at 3.40 and 3.86 Å"}, "shortest_distances_of_other_pairs_Å": {"Li–Li": 3.33}, "lowest_mixture_of_other_formulas": [{"formula": "LiI", "space_group": "Fm-3m", "share_of_atoms": 0.667, "formation_energy_eV_per_atom": -1.365, "structure_is_from": "the Materials Project"}, {"formula": "InI", "space_group": "Cmcm", "share_of_atoms": 0.333, "formation_energy_eV_per_atom": -0.522, "structure_is_from": "the Materials Project"}], "energy_above_that_mixture_meV_per_atom": 49}, "notes_on_the_results": {"notes": ["Through its 4 I, Li1 shares edges with 1 Li and 2 In, and corners with 4 Li (Li–I–Li 113°) and 4 In. Through its 4 I, Li2 shares a face with 1 In, edges with 2 Li and 1 In, and corners with 4 Li (Li–I–Li 113°) and 6 In. Through its 7 I, In shares a face with 1 Li, edges with 3 Li and 4 In, and corners with 10 Li and 2 In.", "No moments survive from a start with parallel spins.", "The band gap is indirect, from a point near k = (1, 0.16, −0.5) to a point near k = (0.31, 0, 0.44). At their nearest, the two edges' k-points lie 0.29 Å⁻¹ apart. The least direct gap lies at a point near k = (1.35, 0, −0.44). Here k is in the reciprocal axes of the conventional cell."], "on_the_method": {"known_error": "On compounds with a large volume per atom in our tests, it missed measured formation enthalpies by 0.06 eV per atom and volumes by 1.7% on average. Its competing phases and elements may have used any of our builds. Put on one zero, their energies agreed within 0.13 meV per atom in nine of ten, but about one magnetic run in fifty ended in another state."}}, "run_times": {"relaxation_and_ground_state": ["The learned potential PET-MAD, first guess at the structure, which DFT may not use (12 atoms): 7 s on 4 vCPUs (AMD EPYC).", "Our DFT code, r²SCAN+rVV10 single point, 2 runs (12 atoms): 8 s (15 k-points) and 17 s (25 k-points, spin-polarised) on 4 vCPUs (Intel Xeon).", "Our DFT code, r²SCAN+rVV10 relaxation, 2 runs (12 atoms): 10 s (25 k-points, 8 steps) and 10 s (96 k-points, 2 steps) on 16 vCPUs (Intel Xeon).", "Our DFT code, r²SCAN+rVV10 single point with band energies, 3 runs (12 atoms, 25 k-points): from 6 s (bands at 22 k-points) to 10 s (bands at 42 k-points) on 16 vCPUs (Intel Xeon), summing to 23 s.", "Our DFT code, r²SCAN+rVV10+SOC single point with band energies (12 atoms, 15 k-points, bands at 14 k-points): 10 s on 16 vCPUs (Intel Xeon).", "Together these used 16 vCPU-minutes."]}}